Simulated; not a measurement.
{"formula": "MnSnMoO6", "space_group": "P4_2nm", "property": "dielectric response", "method": {"name": "r²SCAN+U (U = 1.7 eV on Mn and 2.7 eV on Mo) finite displacements for the vibrations and the Born charges, by forces and Berry phases, and HSE06 perturbation theory for the electronic permittivity, at 0 K, in its magnetic order", "program": "dft", "known_error": "In our tests of this method on magnetic insulators in which HSE06 gave a value, most of them with a U, the electronic permittivity was typically 5% from the measured one (12 crystals, whose mean errors reached 10%), and the static one typically 7% (15, many measured at room temperature, whose mean errors reached 21%), but no tested crystal had a moment on a 4d or 5d metal."}, "notes": ["Perturbation theory here doesn't take r²SCAN with spin, so the electronic permittivity is HSE06's, on the same structure.", "The indices and the reflectance, at normal incidence, hold well below the gap and above the vibrations, and the polarisability is by Clausius and Mossotti's relation. A single permittivity is a mean over directions, and the single index and the reflectance follow from the mean electronic permittivity. The principal indices are listed lowest first, and the birefringence is their spread.", "Tensors have x along a and y in the plane of a and b, and a Born tensor is that of the atom at its site's listed position, with a row for each direction of the field. An element's sites are numbered in the structure's order.", "The listed frequencies are harmonic, at Γ and transverse, with each degenerate set given once, and a negative one is imaginary. Stability away from Γ wasn't calculated.", "The values leave out spin–orbit coupling.", "The remaining notes are on the crystal's structure and ground state.", "The gap in r²SCAN+U may be too narrow, but a U on Mo or W can also open a gap in a crystal that is really a metal.", "r²SCAN+U can choose the wrong magnetic order, or give one to a crystal that really has none."], "caution": "Some of these results are doubtful; see the notes after them.", "values": {"static_permittivity": null, "electronic_permittivity": 6.28, "ionic_permittivity": null, "refractive_index": 2.51, "principal_refractive_indices": [2.479, 2.479, 2.56], "birefringence": 0.08, "reflectance_below_the_gap": 0.185, "electronic_polarisability_Å3_per_formula_unit": 15.3, "static_permittivity_tensor": null, "electronic_permittivity_tensor": [[6.15, 0, 0], [0, 6.15, 0], [0, 0, 6.55]], "born_charges_e": [{"site": "Mn", "mean": 3.67, "tensor": [[3.77, -0.83, 0], [-0.83, 3.77, 0], [0, 0, 3.46]]}, {"site": "Sn", "mean": 4.8, "tensor": [[4.85, 0.1, 0], [0.1, 4.85, 0], [0, 0, 4.71]]}, {"site": "Mo", "mean": 7.02, "tensor": [[7.18, -2.21, 0], [-2.21, 7.18, 0], [0, 0, 6.69]]}, {"site": "O1", "mean": -2.29, "tensor": [[-2.07, -0.66, -1.02], [-0.66, -2.07, -1.02], [-0.64, -0.64, -2.73]]}, {"site": "O2", "mean": -2.4, "tensor": [[-2.34, -1.18, 0.47], [-1.18, -2.34, 0.47], [0.57, 0.57, -2.52]]}, {"site": "O3", "mean": -3.06, "tensor": [[-3.49, -2.25, -0.08], [-2.25, -3.49, -0.08], [0, 0, -2.18]]}], "infrared_active_frequencies_cm-1": [-57, 113, 149, 253, 265, 274, 286, 304, 319, 320, 353, 404, 451, 476, 493, 505, 525, 543, 600, 643, 670, 783], "permittivity_that_each_adds": null, "other_optical_frequencies_cm-1": [138, 168, 215, 237, 255, 280, 350, 379, 412, 493, 553, 600, 620, 658, 800], "highest_polar_longitudinal_frequency_cm-1": 789}, "structure": {"cell": {"a": 4.595, "c": 9.543}, "sites": [["Mn", "2a", 0, 0, 0], ["Sn", "2a", 0, 0, 0.3335], ["Mo", "2a", 0, 0, 0.6673], ["O", "4c", 0.1909, 0.1909, 0.8275], ["O", "4c", 0.2012, 0.2012, 0.5035], ["O", "4c", 0.2068, 0.2068, 0.1668]], "relaxed_in": "r²SCAN+U (U = 1.7 eV on Mn and 2.7 eV on Mo)", "starting_structure": "a calculated one from the Alexandria database"}, "ground_state": {"method": "r²SCAN+U", "program": "dft", "energy_above_hull_meV_per_atom": 69, "magnetic_order": "ferromagnetic"}, "notes_on_the_results": {"notes": ["The static permittivity is too unsure to count as a result. A vibration at Γ is imaginary, at 57i cm⁻¹, so in r²SCAN+U the crystal would distort, unless zero-point motion or heat holds it. The ions' response holds only at a minimum. Moving the atoms along the vibration at 57i cm⁻¹ would lower the space group to Cm or Pc, or further, depending on how its components are combined. From the electrons and the real vibrations alone, the static permittivity would be 32.4 in the plane of a and b and 16.5 along c, with a mean of 27.1. That leaves out a polar vibration that came out imaginary or at zero, so a real crystal's value may be far higher for a field along that vibration's dipole.", "The lowest optical vibration's kinetic energy is 80% O and 12% Sn, and the highest one's 99% O.", "By site, the lowest vibration's kinetic energy is 42% O1, 36% O3 and 12% Sn.", "Where the gap without exact exchange is narrow or closed, as it is here, HSE06's electronic permittivity can be far off.", "For comparison, the crystal was relaxed again and calculated wholly in PBEsol, with a U of 3.9 eV on Mn and 4.38 eV on Mo. Its volume there is 0.2% larger. Its gap on the k-mesh is then 0.61 eV. That gives a mean electronic permittivity of 8.31 and no firm static one, with the lowest vibration at 81i cm⁻¹. That relaxation, and any run in PBEsol with phonons or Berry phases, count in this record's times, but not in its values."]}, "run_times": {"this_property": ["r²SCAN+U finite-difference Γ-point phonons with their ground state (18 atoms, 128 k-points, spin-polarised): 5.9 min on 16 vCPUs (Intel Xeon).", "r²SCAN+U single point with Berry-phase polarisation, 22 runs (18 atoms, 256 k-points, spin-polarised): 27 s to 1.7 min each on 16 vCPUs (Intel Xeon), summing to 19 min.", "HSE06 single point (18 atoms, 75 k-points, spin-polarised): 2.9 min on 16 vCPUs (Intel Xeon).", "HSE06 DFPT permittivity and Born charges with their ground state (18 atoms, 75 k-points, further k-points of its own for the field's response, spin-polarised): 10 min on 32 vCPUs (Intel Xeon).", "PBEsol+U single point, 6 runs (18 atoms, spin-polarised): from 9 s (32 k-points, light settings) to 35 s (256 k-points) on 4 vCPUs (Intel Xeon), summing to 1.9 min.", "PBEsol+U search for the lowest filling of the orbitals, 2 runs (18 atoms, 16 k-points, spin-polarised, light settings): 8 to 25 s each on 4 vCPUs (Intel Xeon).", "PBEsol+U relaxation (18 atoms, 100 k-points, spin-polarised, 5 steps): 18 s on 16 vCPUs (Intel Xeon).", "PBEsol+U single point with band energies (18 atoms, 192 k-points, bands at 73 k-points, spin-polarised): 23 s on 16 vCPUs (Intel Xeon).", "PBEsol+U single point with band energies (18 atoms, 192 k-points, bands at 20 k-points, spin-polarised): 43 s on 4 vCPUs (Intel Xeon).", "PBEsol+U DFPT Γ-point phonons, permittivity and Born charges with their ground state (18 atoms, 192 k-points, further k-points of its own for the field's response, spin-polarised): 6.4 min on 16 vCPUs (Intel Xeon).", "Together these used 15 vCPU-hours."]}}